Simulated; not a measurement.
{"series": "added O (3/4 for each (1×1) cell), on bare fcc (110) faces of the class: metal", "what_changes": "the material, and with it the slab's cell and thickness", "about": "These values are gathered from the members' own records, and the series may have further members that aren't given here. A pair of members is compared in the methods that have both. The methods disagree on it if two put it in opposite orders, each by more than any stated margin, and it's otherwise too close to tell if one is within that margin. Signs are counted likewise. A percentage is null where the mean size is within the margin. Agreement between methods doesn't show that they're right.", "quantities": [{"quantity": "the mean energy of 1/2 O₂(g) → O(surface), in eV", "methods_and_checks": ["r²SCAN+rVV10, on the lowest structures that a search on learned potentials and DFT's relaxations found. A mean or a change counts from the starting surface. RPBE and rev-vdW-DF2 are single points on the r²SCAN+rVV10 structures and lattice, and of those only rev-vdW-DF2 has dispersion. The cell keeps the untreated lattice, so a modified layer can be strained. Energies have no zero-point, thermal or spin–orbit terms, and none is a barrier. Against measurements, r²SCAN+rVV10 overbound atoms on metals by a mean 12% of their bonds (28% for halogens), where RPBE erred by 5%, and its shifts of levels were off by 38%. Both missed our marks."], "members": [{"member": "bare Al(110), at 6.7 per nm²", "note": "Back bonds broken in the cell: 18. Added atoms that lie beneath a neighbour: 1. Atoms other than H, N, O, S and halogens that lie over 1.2 Å from the starting places that they best match: 5 Al (up to 3.3 Å; 3 lifted by over 1.5 Å, and at most 2.3). New bonds among the surface's own atoms: 6 Al–Al.", "r²SCAN+rVV10": -4.72, "RPBE": -4.08, "rev-vdW-DF2": -4.61}, {"member": "bare Cu(110), at 8.4 per nm²", "note": "Back bonds broken in the cell: 6. Added atoms that lie beneath a neighbour: 0. Atoms other than H, N, O, S and halogens that lie over 1.2 Å from the starting places that they best match: 2 Cu (up to 2.0 Å).", "r²SCAN+rVV10": -2.08, "RPBE": -1.38, "rev-vdW-DF2": -1.87}], "agreement": {"margin": 0.03, "all methods": {"on_each_member's_sign": {"agree": 2, "disagree": 0}, "on_each_pair's_order": {"agree": 1, "disagree": 0}}, "RPBE against r²SCAN+rVV10": {"on_each_member's_sign": {"agree": 2, "disagree": 0}, "on_each_pair's_order": {"agree": 1, "disagree": 0}, "mean_difference": 0.67, "mean_absolute_difference_as_percent_of_the_mean_size": 19.7, "mean_absolute_difference_in_changes_between_members_as_percent_of_their_mean_size": 2.3}, "rev-vdW-DF2 against r²SCAN+rVV10": {"on_each_member's_sign": {"agree": 2, "disagree": 0}, "on_each_pair's_order": {"agree": 1, "disagree": 0}, "mean_difference": 0.16, "mean_absolute_difference_as_percent_of_the_mean_size": 4.7, "mean_absolute_difference_in_changes_between_members_as_percent_of_their_mean_size": 3.8}}}, {"quantity": "the change of the work function, in eV", "methods_and_checks": ["r²SCAN+rVV10, on the lowest structures that a search on learned potentials and DFT's relaxations found. A mean or a change counts from the starting surface. RPBE and rev-vdW-DF2 are single points on the r²SCAN+rVV10 structures and lattice, and of those only rev-vdW-DF2 has dispersion. The cell keeps the untreated lattice, so a modified layer can be strained. Energies have no zero-point, thermal or spin–orbit terms, and none is a barrier. Against measurements, r²SCAN+rVV10 overbound atoms on metals by a mean 12% of their bonds (28% for halogens), where RPBE erred by 5%, and its shifts of levels were off by 38%. Both missed our marks. A rebuilt layer's shift of levels depends on the structure that its search ended in, which all the methods share. In 76 such layers a second search moved it by a mean 22% (0.24 eV) in r²SCAN+rVV10, and by up to 2 eV, with a change of sign. It moved 78 plain overlayers' shifts by a mean 4%, and seven of those by 0.05 to 0.5 eV."], "members": [{"member": "bare Al(110), at 6.7 per nm²", "r²SCAN+rVV10": 0.37, "RPBE": 0.35, "rev-vdW-DF2": 0.41}, {"member": "bare Cu(110), at 8.4 per nm²", "r²SCAN+rVV10": 0.28, "RPBE": 0.22, "rev-vdW-DF2": 0.29}], "agreement": {"margin": 0.03, "all methods": {"on_each_member's_sign": {"agree": 2, "disagree": 0}, "on_each_pair's_order": {"agree": 1, "disagree": 0}}, "RPBE against r²SCAN+rVV10": {"on_each_member's_sign": {"agree": 2, "disagree": 0}, "on_each_pair's_order": {"agree": 1, "disagree": 0}, "mean_difference": -0.04, "mean_absolute_difference_as_percent_of_the_mean_size": 12.3, "mean_absolute_difference_in_changes_between_members_as_percent_of_their_mean_size": 44.4}, "rev-vdW-DF2 against r²SCAN+rVV10": {"on_each_member's_sign": {"agree": 2, "disagree": 0}, "on_each_pair's_order": {"agree": 1, "disagree": 0}, "mean_difference": 0.025, "mean_absolute_difference_as_percent_of_the_mean_size": 7.7, "mean_absolute_difference_in_changes_between_members_as_percent_of_their_mean_size": 33.3}}}]}